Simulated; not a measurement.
{"formula": "RbSi", "space_group": "I4_1/acd", "property": "refractive index and optical absorption", "method": {"name": "r²SCAN by independent particles, moved to HSE06's gap, without excitons, local fields, phonons or spin–orbit coupling", "program": "dft", "known_error": "In our tests on 54 crystals with direct gaps over 1.2 eV, it missed the refractive index measured below the gap by 3% on average, while Abbe numbers were about a quarter too high, and absorption near the edge was often only half the measured."}, "notes": ["The onsets share the error of HSE06's gap. In our tests on 150 semiconductors to which it gave 1 to 4 eV, HSE06 missed the measured gap by 0.3 eV on average, and was up to about 1 eV too narrow in ionic ones.", "Coordinates of k are in the reciprocal axes of the conventional cell.", "The remaining notes are on the crystal's structure and ground state.", "A real form can lie above another if it is made at high pressure or temperature. DFT can also misrank two forms, as r²SCAN puts rutile above anatase, and hcp Co above bcc.", "The gap in r²SCAN is typically 20 to 30% too narrow, by our tests."], "caution": "Some of these results are doubtful; see the notes after them.", "structure": {"origin_choice": 2, "cell": {"a": 10.97, "c": 17.865}, "sites": [["Rb", "16e", 0.1436, 0, 0.25], ["Rb", "16f", 0.1208, 0.3708, 0.125], ["Si", "32g", 0.0592, 0.1566, 0.4225]], "relaxed_in": "r²SCAN", "starting_structure": "a calculated one from the Materials Project"}, "values": {"refractive_index_at_long_wavelengths": 2.65, "electronic_permittivity": 7.01, "refractive_index_at_589_nm": 3.51, "refractive_index_at_589_nm_by_polarisation": {"across c": 3.51, "along c": 3.5}, "birefringence_at_long_wavelengths": 0.021, "birefringence_at_589_nm": 0.013, "abbe_number": null, "onset_of_direct_absorption_at_1_per_μm_eV": 1.97, "onset_above_band_gap_eV": 0.24, "onset_of_direct_absorption_at_10_per_μm_eV": 2.19, "direct_absorption_at_589_nm_per_μm": 6.2, "efficiency_of_an_ideal_solar_cell_0.5_μm_thick_by_direct_absorption_percent": 20.0}, "ground_state": {"method": "r²SCAN", "program": "dft", "energy_above_hull_meV_per_atom": 13, "magnetic_order": "none"}, "notes_on_the_results": {"notes": ["Every transition is moved up by 0.25 eV, which makes the least direct gap 1.95 eV, as in HSE06. The band gap in HSE06 is 1.73 eV, and without phonons nothing is absorbed between the two.", "The transition across r²SCAN's least direct gap, at a point near k = (0.49, 0.49, 0), is weak: its Kane energy 2|p|²/m is 0.75 eV, as a mean over polarisations (1.1 across c and 0.00 along c). Several states lie at each end, and the Kane energy is summed over those at one end. The first transition at that point whose mean Kane energy is 1 eV or more lies 0.68 eV higher.", "The polarisations' onsets lie close together: their spread, from where one reaches 1 per μm to where all do, is 0.06 eV.", "Up to 9 eV, the mean ε₂, smoothed by 0.1 eV, has a peak of 12 at 3.1 eV.", "Light of 589 nm lies above the direct gap, so the index there is the real part of a complex one, which we haven't tested and which can change fast with the wavelength. The mean index rises by 0.2122 from 656 to 486 nm, for an Abbe number of 11.8, which doesn't count, since the crystal absorbs at or near those wavelengths.", "Sunlight (AM1.5G) offers 21.5 mA/cm² above the band gap of 1.73 eV, of which a film 500 nm thick on a mirror, with no reflection at its front, absorbs 15.2 by direct transitions. With only the radiative loss of a perfect absorber with that gap, a film's efficiency would be 20.0%.", "The remaining notes are on the crystal's structure and ground state.", "The crystal lies 13 meV per atom above another structure of this formula, a measured one (COD 8102922) in space group P-43n."]}, "run_times": {"this_property": ["HSE06 single point with band energies (32 atoms, 2×2×2 k-mesh, bands at 2 k-points): 21 s on 32 vCPUs (AMD EPYC).", "r²SCAN single point with independent-particle optics (32 atoms, 16 k-points, 288 bands, k·p interpolation between the k-points): 2.4 min on 4 vCPUs (AMD EPYC).", "r²SCAN single point with independent-particle optics (32 atoms, 16 k-points, 1 k-point for the optics, 63 empty bands): 42 s on 4 vCPUs (AMD EPYC).", "Together these used 24 vCPU-minutes."]}}